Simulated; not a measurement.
{"formula": "Ti5WIn2", "space_group": "I4/mmm", "property": "magnetic ground state among collinear orders", "method": {"name": "r²SCAN", "program": "dft", "known_error": "On metals with no moment on V to Ni or in an f shell in our tests, it told rightly whether a magnet has a net moment or is an antiferromagnet in 4 of 7, gave moments to 7 of 18 that have no magnetic order, and made weak magnets' moments several times too large. Its competing phases and elements may have used any of our builds. Put on one zero, their energies agreed within 0.13 meV per atom in nine of ten, but about one magnetic run in fifty ended in another state."}, "notes": ["The moments are spins alone, and a site's is that within a sphere whose radius is about 0.4 of its atom's shortest bond.", "A label such as Ti1 counts that element's sites, in the structure's order.", "The values with spin–orbit coupling rest on a further run, with no atom moved and the spins started along c. All the others leave it out.", "r²SCAN can give a metal moments that are too large, or that the real one lacks, and can choose the wrong order."], "caution": "Some of these results are doubtful; see the notes after them.", "structure": {"cell": {"a": 4.693, "c": 12.91}, "sites": [["Ti", "2a", 0, 0, 0], ["Ti", "8g", 0, 0.5, 0.1132], ["W", "2b", 0, 0, 0.5], ["In", "4e", 0, 0, 0.2504]], "relaxed_in": "r²SCAN", "starting_structure": "a calculated one from the Alexandria database"}, "values": {"magnetic_order": "antiferromagnetic", "kind_of_order_is_decided_in_this_method": true, "net_moment_μB_per_formula_unit": 0.0, "site_moments_μB": {"Ti1": [1.08, -1.08]}, "with_spin_orbit": {"sizes_of_spin_moments_μB": {"Ti": {"from": 0.0, "to": 1.08}}}, "without_it_on_the_same_k_points": {"sizes_of_spin_moments_μB": {"Ti": {"from": 0.0, "to": 1.08}}}, "list_of_orders": [{"order": "the ground state's order (spins opposed in all of the Ti1–Ti1 pairs at 4.68 Å and half at 7.28 Å)", "energy_meV_per_magnetic_atom": -49}, {"order": "spins opposed in half of the Ti1–Ti1 pairs at 4.68 Å and half at 7.28 Å", "energy_meV_per_magnetic_atom": -24}, {"order": "spins opposed in none of the Ti1–Ti1 pairs at 4.68 Å and all at 7.28 Å", "energy_meV_per_magnetic_atom": -2.5}, {"order": "parallel spins", "energy_meV_per_magnetic_atom": 0}]}, "ground_state": {"method": "r²SCAN", "program": "dft", "energy_above_hull_meV_per_atom": 14}, "notes_on_the_results": {"notes": ["By their coarse meshes of k-points, the list's energies can be several meV off.", "Spins are opposed in all of the Ti1–Ti1 pairs at 4.69 Å and in none at 6.64 Å. The spins form alternating (110) layers, 3.3 Å apart.", "This is the lowest state found from five collinear starts. The list's distances and energies, per magnetic atom, are from rougher runs with fewer k-points, on the structure relaxed from parallel spins. With the two compared states relaxed and with the full k-points, this state lies 57 meV per magnetic atom below parallel spins. The list leaves out the state without moments, which lies at +90. The atoms that count as magnetic here are 1/5 of the Ti."]}}